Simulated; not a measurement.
{"formula": "PrAuSn", "space_group": "P6_3mc", "property": "Bader charges", "method": {"name": "r²SCAN, with Bader's analysis of the density", "program": "our DFT code", "known_error": "In our tests on ten compounds of lanthanides with 4f in the core, our DFT code's charge on the lanthanide was 0.03 to 0.08 e higher than VASP's, and no other element's differed by more."}, "notes": ["A Bader charge is not an oxidation state: in a salt it's usually smaller, and in an alloy it also counts how the atoms share the space.", "Our own script averages the atoms' charges, and gives any maximum of the density on a bond between two like atoms of a non-metal or metalloid to those atoms.", "Electrons between the atoms, as in an electride, count as an atom's unless the density has a maximum there.", "The values leave out spin–orbit coupling.", "The remaining notes are on the crystal's structure and ground state.", "A real form can lie above another if it is made at high pressure or temperature. DFT can also misrank two forms, as r²SCAN puts rutile above anatase, and hcp Co above bcc.", "Pr is calculated as trivalent, with its 4f electrons held in the core, so their moment and levels are left out. Its PAW file is pslibrary's, regenerated with an added f projector that was set by agreement with VASP.", "The ground state's values with spin–orbit coupling are our DFT code's without it, plus the changes that VASP finds in r²SCAN, since our DFT code can't add it with our PAW files that hold 4f electrons in the core."], "values": {"mean_charges_e": {"Pr": 1.56, "Au": -1.24, "Sn": -0.32}, "mean_basin_volumes_Å3": {"Pr": 21.4, "Au": 28.2, "Sn": 26.8}}, "structure": {"cell": {"a": 4.756, "c": 7.803}, "sites": [["Pr", "2a", 0, 0, 0], ["Au", "2b", "1/3", "2/3", 0.188], ["Sn", "2b", "1/3", "2/3", 0.7751]], "relaxed_in": "r²SCAN", "starting_structure": "a calculated one from the Materials Project"}, "ground_state": {"method": "r²SCAN", "program": "our DFT code", "energy_above_hull_meV_per_atom": 14, "magnetic_order_without_4f_moments": "none"}, "notes_on_the_results": {"notes": ["The remaining notes are on the crystal's structure and ground state.", "The crystal lies 14 meV per atom above another structure of this formula, one built by analogy with a form of SmAuSn, in space group F-43m."]}, "run_times": {"this_property": ["Our DFT code, r²SCAN single point with Bader charges (6 atoms, 847 k-points): 24 s on 4 vCPUs (AMD EPYC)."]}}